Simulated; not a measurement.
{"formula": "Cr5Rh6Sb", "space_group": "C2/m", "property": "Mössbauer parameters", "of": {"nucleus": "121Sb"}, "method": {"name": "r²SCAN", "program": "dft", "known_error": "In our tests its isomer shifts missed 16 measured ones by 0.5 mm/s on average, and its quadrupole couplings missed 83 measured ones of various elements, three of them Sb's, by 10% in the median."}, "notes": ["The parameters are for atoms at rest. Velocities are for the γ ray of 37.13 keV. The coupling is eQVzz, for the ground level's tabulated quadrupole moment Q of −543 mb (Stone, IAEA, INDC(NDS)-0833, 2021).", "The hyperfine field rests on the calculated magnetic order, leaves out its orbital and dipolar parts, and isn't given as a value. At Sb in Pd₂MnSb it was 15% too large (Phys. Rev. C 13, OSTI 7362589).", "The isomer shift is against InSb, from the density at the nucleus by a straight line that is fitted to the measured shifts of 16 sites. In our tests that line put InSb itself at +0.47 mm/s, and not at zero. How well it ranks similar crystals hasn't been tested.", "Spin–orbit coupling is left out, which can move the gradients at and beside Sb. In our tests it moved some heavy elements' by next to nothing, and Bi's in Bi₂Se₃ by over half.", "The gradients are those of the magnetic state, whose order, uneven filling of the orbitals or slight distortion can give a site a gradient or an asymmetry that the structure's symmetry forbids.", "The remaining notes are on the crystal's structure and ground state.", "r²SCAN can give a metal moments that are too large, or that the real one lacks, and can choose the wrong order.", "r²SCAN's large moments on Cr made several metals' volumes over 5% too large in our tests."], "caution": "The crystal's structure or ground state is in some doubt; see the notes after the results.", "structure": {"cell": {"a": 13.335, "b": 5.582, "c": 4.576, "beta": 94.39}, "sites": [["Cr", "2a", 0, 0, 0], ["Cr", "4i", 0.1682, 0, 0.6606], ["Cr", "4i", 0.3274, 0, 0.3488], ["Rh", "4h", 0, 0.2439, 0.5], ["Rh", "8j", 0.168, 0.2472, 0.1599], ["Sb", "2b", 0, 0.5, 0]], "relaxed_in": "r²SCAN", "starting_structure": "a calculated one from the Alexandria database"}, "values": {"sites": {"Sb": {"isomer_shift_mm_per_s": 2.77, "quadrupole_coupling_mm_per_s": -0.59, "Vzz_1e21_V_per_m2": 1.34, "asymmetry": 0.01, "Vzz_axis": "at 48° to its shortest bond (to Rh)", "contact_hyperfine_field_T": null}}}, "ground_state": {"method": "r²SCAN", "program": "dft", "energy_above_hull_meV_per_atom": 0, "magnetic_order": "antiferromagnetic"}, "notes_on_the_results": {"notes": ["At Sb the calculation gives a contact hyperfine field of size 10.2 T.", "By Löwdin's projections, Sb's valence shell holds 1.49 s and 3.44 p electrons, of which the p orbital along the axis of Vzz holds 1.15 electrons, and the two across it 1.14 each on average. These counts move charge from anions to cations, so they compare only between sites with like neighbours, and to about 0.03 electron. In our tests an imbalance of under 0.2 electron followed the gradient poorly. In a few test crystals an s electron was worth about −19 mm/s of shift, and a p electron +1.", "The remaining notes are on the crystal's structure and ground state.", "The crystal's relaxation began in space group Immm with 12 atoms in the primitive cell, and didn't keep that symmetry.", "Against the structure on which the magnetic orders were first compared, the lowest one's relaxation strains the crystal by up to 14.9% and shifts atoms by up to 0.10 Å."]}, "run_times": {"this_property": ["r²SCAN single point with electric field gradients, 2 runs (24 atoms, spin-polarised): 1.8 min (576 k-points) and 2.2 min (288 k-points) on 16 vCPUs (AMD EPYC).", "r²SCAN single point (24 atoms, 288 k-points, spin-polarised): 1.8 min on 16 vCPUs (AMD EPYC).", "Together these used 93 vCPU-minutes."]}}